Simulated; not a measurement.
{"formula": "Cs2K2IrO6", "space_group": "C2/m", "property": "effective masses", "method": {"name": "r²SCAN without spin–orbit coupling or phonons, as the bare bands' conductivity masses, averaged over each edge's carriers at 300 K", "program": "The DFT code and BoltzTraP2 26.3.1"}, "notes": ["A carrier's mass is the harmonic mean over directions.", "The distance to the next band is the least at one k-point, among the states within 0.1 eV of the edge.", "Spin–orbit coupling on its heavy atoms can change the masses markedly.", "The moments are held in their order, which a real crystal may have lost at 300 K. Another order, even of nearly the same energy, can halve or double a heavy mass.", "Values are capped at 50 mₑ. A heavier mass is only rough, and the interpolation's noise can make it far too light.", "The remaining notes are on the crystal's structure and ground state.", "The magnetic orders were compared without spin–orbit coupling, which is strong on Ir, and can change which is lowest.", "r²SCAN can choose the wrong magnetic order, or give one to a crystal that really has none."], "caution": "Some of these results are doubtful; see the notes after them.", "structure": {"cell": {"a": 6.585, "b": 10.599, "c": 6.755, "beta": 107.66}, "sites": [["Cs", "4g", 0, 0.1791, 0], ["K", "4h", 0, 0.3441, 0.5], ["Ir", "2c", 0, 0, 0.5], ["O", "4i", 0.1735, 0, 0.3265], ["O", "8j", 0.1736, 0.126, 0.666]], "relaxed_in": "r²SCAN", "starting_structure": "a calculated one from the Alexandria database"}, "values": {"electron_mass_mₑ": 5.7, "electron_masses_by_direction_mₑ": {"at 15° from [10−1]": 3.3, "at 16° from [101]": 5.7, "along b": 21}, "electron_density_of_states_mass_mₑ": 7.0, "effective_density_of_conduction_states_at_300_K_per_cm3": 4.6e+20, "distance_to_the_next_conduction_band_of_its_spin_eV": 0.0, "hole_mass_mₑ": 16, "hole_masses_by_direction_mₑ": {"along b": 7.5, "at 2° from a": 21, "at 2° from the normal to the ab plane": "over 50"}, "hole_density_of_states_mass_mₑ": 16, "effective_density_of_valence_states_at_300_K_per_cm3": 1.6e+21, "distance_to_the_next_valence_band_of_its_spin_eV": 0.38}, "ground_state": {"method": "r²SCAN", "program": "dft", "energy_above_hull_meV_per_atom": 82, "magnetic_order": "antiferromagnetic", "kind_of_order_is_decided_in_this_method": false}, "notes_on_the_results": {"notes": ["Holes: 7.53 mₑ along b, 20.7 at 2° from a and 160 at 2° from the normal to the ab plane, with a harmonic mean of 16.0. Their density-of-states mass, with all bands and valleys, is 15.8 mₑ. At the edge's own wavevector, the next band of its spin lies 0.49 eV lower. Among the states within 0.1 eV of the edge, that vertical distance falls to about 0.38 eV.", "The gap of these bands, 0.15 eV, is well under HSE06's, 1.41, but HSE06 can overstate the gaps of such compounds, so either may be the nearer.", "The real crystal may be a metal, without these band edges.", "The magnetic cell is twice as large as the crystal's primitive cell. That folds the bands, so the next band can be the same one, brought from another wavevector.", "The remaining notes are on the crystal's structure and ground state.", "The magnetic order is undecided, since the lowest states are too close to rank with confidence.", "Without a U, the gap in r²SCAN of a compound with moments on an open d shell can be several times too narrow."], "on_the_method": {"known_error": "We have no test on magnets or on bands as narrow as its electrons' and holes', whose masses depend strongly on the functional, and whose real carriers often hop as small polarons."}}, "run_times": {"this_property": ["r²SCAN single point with band energies, 5 runs (22 atoms, 256 k-points, spin-polarised): from 54 s (bands at 44 k-points) to 2.4 min (bands at 271 k-points) on 16 vCPUs (Intel Xeon), summing to 8.5 min.", "BoltzTraP2, band interpolation and Boltzmann transport (22 atoms, 12 bands, 279 irreducible k-points): 6 s on 4 vCPUs (AMD EPYC).", "Together these used 2.3 vCPU-hours."]}}